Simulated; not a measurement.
{"formula": "C8H8Cl2CuNO2", "space_group": "P-1", "property": "band gap", "method": {"name": "HSE06, without phonons or spin–orbit coupling, but for the values that name the coupling", "program": "dft", "known_error": ""}, "notes": ["Coordinates of k are in the reciprocal axes of the conventional cell.", "The remaining notes are on the crystal's structure and ground state.", "r²SCAN binds monovalent Cu in halides too weakly against divalent Cu and the metal, by 0.3 to 0.5 eV for each Cu atom in our tests against measurement. So it makes the real CuCl, CuBr and CuI unstable, and halides with less Cu too stable."], "structure": {"cell": {"a": 7.13, "b": 8.536, "c": 8.523, "alpha": 75.99, "beta": 78.73, "gamma": 71.89}, "sites": [["N", "2i", 0.1435, -0.0013, 0.3111], ["H", "2i", 0.0142, 0.0531, 0.8392], ["H", "2i", 0.104, 0.3602, 0.4139], ["H", "2i", 0.1463, 0.4135, 0.717], ["H", "2i", 0.215, 0.7536, 0.9069], ["H", "2i", 0.2221, 0.874, 0.3346], ["H", "2i", 0.2949, 0.0567, 0.4627], ["H", "2i", 0.3185, 0.4856, 0.9908], ["H", "2i", 0.4526, 0.9425, 0.9125], ["Cu", "2i", 0.4784, 0.4765, 0.6953], ["C", "2i", 0.0046, 0.0464, 0.2091], ["C", "2i", 0.0719, 0.2736, 0.3559], ["C", "2i", 0.072, 0.6701, 0.7515], ["C", "2i", 0.104, 0.7887, 0.825], ["C", "2i", 0.1792, 0.1074, 0.3841], ["C", "2i", 0.1841, 0.4936, 0.78], ["C", "2i", 0.303, 0.417, 0.9042], ["C", "2i", 0.3762, 0.2333, 0.9489], ["O", "2i", 0.3397, 0.135, 0.8814], ["O", "2i", 0.4862, 0.1838, 0.0689], ["Cl", "2i", 0.2149, 0.6365, 0.2394], ["Cl", "2i", 0.4925, 0.7122, 0.504]], "relaxed_in": "r²SCAN+rVV10", "starting_structure": "a measured one from the Crystallography Open Database"}, "values": {"band_gap_eV": 2.74, "gap_type": "indirect, but nearly direct", "valence_top_at": "Γ", "conduction_bottom_at": "zone-boundary point k = (0, 0.5, 0.5)", "least_direct_gap_eV": 2.76, "least_direct_gap_at": "Γ", "band_gap_with_spin_orbit_eV": 2.73}, "ground_state": {"method": "r²SCAN+rVV10", "program": "dft", "energy_above_hull_meV_per_atom": 181, "band_gap_eV": 1.58, "magnetic_order": "none"}, "notes_on_the_results": {"notes": ["The gap with spin–orbit coupling is HSE06's, less the 0.01 eV that the coupling takes from the gap in r²SCAN on this structure."]}, "run_times": {"this_property": ["HSE06 single point with band energies (44 atoms, 24 k-points, bands at 4 k-points): 32 s on 32 vCPUs (Intel Xeon).", "r²SCAN single point, 2 runs (44 atoms): 10 s (24 k-points) and 29 s (96 k-points) on 16 vCPUs (Intel Xeon).", "r²SCAN single point with band energies, 2 runs (44 atoms, 24 k-points): 23 s (bands at 52 k-points) and 59 s (bands at 116 k-points) on 16 vCPUs (Intel Xeon).", "r²SCAN+SOC single point with band energies (44 atoms, 24 k-points, with a search for the band edges over many further k-points): 40 s on 16 vCPUs (Intel Xeon).", "Together these used 60 vCPU-minutes.", "Of these, the runs added for a study of the band edges with spin–orbit coupling (methods run: r²SCAN, r²SCAN+SOC) used 43 vCPU-minutes.", "A calculation may also rest on runs that weren't added for it."]}}